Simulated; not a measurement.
{"formula": "Cs2HgBiH", "space_group": "P2_1/m", "property": "orbital make-up of the electronic states", "method": {"name": "r²SCAN+rVV10, with Löwdin's projections of the states", "program": "our DFT code", "known_error": "In our tests on 61 crystals, our DFT code and VASP agreed within 0.05 eV on a centre and 1 point on a share nine times in ten, but another choice of orbitals often changes a share by 10 to 60% of itself, and typically moves a centre by 0.1 eV, or by 0.3 for an early metal's d and 0.7 for a metal's p."}, "notes": ["Our DFT code projects the states on free atoms' orbitals, made orthogonal by Löwdin's method, and our own script averages over energy, so counts and shares are approximate.", "A shell's centre is the mean energy of the middle 80% of its filled states, over all its element's atoms, and its marks are the means around their 10% and 90% points. Its count includes its share of the bonds, so a formally empty shell has one too.", "Energies are from the valence-band top, and states are counted down to −12 eV, or −17 for Cs 5p, Hg 5d, Bi 6s and Bi 6p. A shell may have gaps between its marks, so its centre is a mean and needn't be a level. Weight in a distant band can pull a mark far out, and the centre too.", "The shares of the highest filled and the lowest empty state are means over any states that are degenerate with them. Those within 0.3 eV can differ, since a flatter band nearby can outweigh that state.", "The empty d shell of Cs isn't projected on, so the other atoms' shares take in part of that weight.", "These states are calculated without spin–orbit coupling, which would split Bi 6p, Cs 5p and Hg 5d.", "The remaining notes are on the crystal's structure and ground state.", "Without spin–orbit coupling, a narrow gap in r²SCAN+rVV10 of a compound of Sb, Te, Hg or Tl can be too wide as well as too narrow."], "caution": "Some of these results are doubtful; see the notes after them.", "structure": {"cell": {"a": 7.846, "b": 4.868, "c": 10.62, "beta": 108.25}, "sites": [["Cs", "2e", 0.2024, 0.25, 0.3992], ["Cs", "2e", 0.2145, 0.25, 0.965], ["Hg", "2e", 0.545, 0.25, 0.7612], ["Bi", "2e", 0.6613, 0.25, 0.2875], ["H", "2e", 0.7939, 0.25, 0.8234]], "relaxed_in": "r²SCAN+rVV10", "starting_structure": "a calculated one from the Alexandria database"}, "values": {"filled_shells": {"Cs 5p": {"electrons_per_atom": 6.0, "centre_eV": -9.46, "lower_mark_eV": -9.8, "upper_mark_eV": -9.2}, "Hg 5d": {"electrons_per_atom": 9.9, "centre_eV": -7.09, "lower_mark_eV": -7.6, "upper_mark_eV": -6.6}, "Bi 6s": {"electrons_per_atom": 1.9, "centre_eV": -9.93, "lower_mark_eV": -10.6, "upper_mark_eV": -6.8}, "Bi 6p": {"electrons_per_atom": 4.4, "centre_eV": -0.86, "lower_mark_eV": -3.7, "upper_mark_eV": -0.2}, "H 1s": {"electrons_per_atom": 1.5, "centre_eV": -3.55, "lower_mark_eV": -7.8, "upper_mark_eV": -1.0}}, "shares_within_0.3_eV_of_the_valence_band_top_percent": {"Bi 6p": 88, "Hg 5d": 2, "the rest": 10}, "shares_within_0.3_eV_of_the_conduction_band_bottom_percent": {"Bi 6p": 27, "Bi 6s": 9, "H 1s": 2, "Hg 5d": 1, "the rest": 61}, "shares_of_the_highest_filled_state_percent": {"Bi 6p": 86, "Hg 5d": 3, "the rest": 11}, "shares_of_the_lowest_empty_state_percent": {"Bi 6p": 27, "Bi 6s": 9, "Hg 5d": 1, "the rest": 63}}, "ground_state": {"method": "r²SCAN+rVV10", "program": "our DFT code", "energy_above_hull_meV_per_atom": 14, "magnetic_order": "none"}, "notes_on_the_results": {"notes": ["The highest energy at which Cs 5p holds most of the states is −9.12 eV, and the next band begins 1.45 eV above that.", "The rest of the states lies in shells that aren't named, such as most elements' outer s, or in no orbital, as between the atoms. At the conduction-band bottom it is so large that the named shells are a poor description. Most metals' empty p shells aren't projected on, so their neighbours' counts and shares take in part of that weight."]}, "run_times": {"this_property": ["Our DFT code, r²SCAN+rVV10 single point with density of states (10 atoms, 72 k-points, 576-point k-mesh for the density of states): 48 s on 16 vCPUs (Intel Xeon)."]}}